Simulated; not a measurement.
{"formula": "Ta3Ga2N", "space_group": "P4_132", "property": "Bader charges", "method": {"name": "r²SCAN, with Bader's analysis of the density", "program": "our DFT code", "known_error": "In our tests on over 100 crystals, our DFT code's and VASP's mean charges of an element differed by 0.01 e in the median, and by about 0.3 e at most, in perchlorates, where our DFT code's match a calculation with all the electrons."}, "notes": ["A Bader charge is not an oxidation state: in a salt it's usually smaller, and in an alloy it also counts how the atoms share the space.", "Our own script averages the atoms' charges, and gives any maximum of the density on a bond between two like atoms of a non-metal or metalloid to those atoms.", "Electrons between the atoms, as in an electride, count as an atom's unless the density has a maximum there.", "The values leave out spin–orbit coupling."], "values": {"mean_charges_e": {"Ta": 0.91, "Ga": -0.46, "N": -1.8}, "mean_basin_volumes_Å3": {"Ta": 14.8, "Ga": 15.3, "N": 9.9}}, "structure": {"cell": {"a": 6.98}, "sites": [["Ta", "12d", 0.125, 0.2041, 0.4541], ["Ga", "8c", 0.0689, 0.0689, 0.0689], ["N", "4a", 0.375, 0.375, 0.375]], "relaxed_in": "r²SCAN", "starting_structure": "a calculated one from the Alexandria database"}, "ground_state": {"method": "r²SCAN", "program": "our DFT code", "energy_above_hull_meV_per_atom": 52, "magnetic_order": "none"}, "run_times": {"this_property": ["Our DFT code, r²SCAN single point with Bader charges (24 atoms, 256 k-points): 69 s on 4 vCPUs (AMD EPYC)."]}}